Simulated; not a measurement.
{"formula": "YB3O6", "space_group": "Ibam", "property": "point defect", "of": {"defect": "Mg on Y's site"}, "method": {"name": "HSE06 supercell at one k-point, with the atoms held where r²SCAN left them after a search in PBEsol, and corrected for its size", "program": "VASP 6.6.1, with our DFT code for the band gap and the permittivities, and pydefect 0.10.1 for the correction", "known_error": "Only two deep acceptors' levels were checked, which were 0.06 and 0.13 eV deeper than measured; it binds localised holes less deeply than our study in r²SCAN, by up to 2 eV in the widest gaps."}, "notes": ["Charges from +3 to −1 were calculated, in a supercell of 80 atoms whose images lie 9.8 Å apart. There, at one mean-value k-point, away from Γ, VASP relaxed 18 defect structures with PBEsol, and then, with r²SCAN, the best at each charge that the defect held. A relaxation stops, often at its first step in the second functional, once it is predicted to gain under 4 meV more in the first or 8 meV in the second, and that gain is counted. One that runs out of steps may have up to 50 meV left. The size correction (after Kumagai and Oba) uses a static permittivity of 7.4 to 8.9 by axis.", "Only the nearest neighbours are listed, so longer bonds may be left out.", "The remaining notes are on the crystal's structure and ground state.", "The gap in r²SCAN is typically 20 to 30% too narrow, by our tests."], "caution": "Some of these results are doubtful; see the notes after them.", "values": {"host_band_gap_eV": 6.93, "stable_charges": [0, -1], "further_charges_may_be_stable": true, "transition_levels": [{"charges": "0/-1", "above_valence_band_eV": 0.63, "below_conduction_band_eV": 6.3}]}, "structure": {"cell": {"a": 6.062, "b": 8.327, "c": 7.759}, "sites": [["Y", "4a", 0, 0, 0.25], ["B", "4b", 0.5, 0, 0.25], ["B", "8j", 0.1199, 0.3142, 0], ["O", "8j", 0.0664, 0.1588, 0], ["O", "16k", 0.1529, 0.3997, 0.1519]], "relaxed_in": "r²SCAN", "starting_structure": "a calculated one from the Materials Project"}, "ground_state": {"method": "r²SCAN", "program": "our DFT code", "energy_above_hull_meV_per_atom": 0, "magnetic_order": "none"}, "notes_on_the_results": {"notes": ["VASP then ran HSE06 on two of the defect's structures and on the perfect cell, with the atoms held. Those are the states that were stable in r²SCAN or might become so, and the hybrid hasn't tested any other charge. The valence-band top is the perfect cell's highest level, moved by r²SCAN's step from its k-point to the true top, and the gap of 6.9 eV is HSE06's by our DFT code.", "As the Fermi level rises through the gap, the defect's charge goes from 0 to −1. (0/−1) lies 0.63 eV above the valence-band top and 6.30 eV below the conduction-band bottom. No positive state was found to be stable in the gap (but no starting structure put a second hole into the first one's distortion).", "Counting from the valence-band top, the study from r²SCAN's energies, in the same gap, has (0/−1) at 1.37 eV. That study's energy at a charge of 0 isn't plain r²SCAN's, whose self-interaction tends to spread a carrier. The trapped hole's energy is taken from its orbital, as calculated in the same structure without that carrier.", "At a charge of −1, it has 7 O at 2.20 to 2.53 Å, where Y had 8 O at 2.39 Å (of which 1 O is now 2.73 Å away). At a charge of 0, with one unpaired electron and 69% of the atoms' spin on one O, it has 6 O at 2.04 to 2.54 Å, where Y had 8 O at 2.39 Å (of which 2 O are now 2.60 to 3.16 Å away), and lies 0.4 Å off the site.", "With self-interaction taken out, the study in r²SCAN traps a hole 1.37 eV from the valence-band top, at a charge of 0. Methods can differ by half an eV or more on such a carrier, even on one structure.", "HSE06 often makes so wide a gap too narrow, by a few tenths of an eV or, in the widest, by over 2 eV, so levels may lie further from one edge or both than is given, and one just inside the true gap may be missed.", "Another form of this crystal is 1 meV per atom lower, so this one may be unstable to a distortion that this supercell can't hold.", "The remaining notes are on the crystal's structure and ground state.", "The crystal's relaxation began in space group C2/c with 20 atoms in the primitive cell, and ended within 0.03 Å of the higher symmetry of space group Ibam."]}, "run_times": {"this_property": ["Our DFT code, r²SCAN single point (20 atoms, 45 k-points): 13 s on 4 vCPUs (Intel Xeon).", "Our DFT code, r²SCAN single point (20 atoms, 6×6×6 k-mesh): 7 s on 16 vCPUs (AMD EPYC).", "Our DFT code, HSE06 single point with band energies (20 atoms, 3×3×3 k-mesh, bands at 1 k-point): 21 s on 16 vCPUs (AMD EPYC).", "Our DFT code, r²SCAN single point with band energies (20 atoms, 100 k-points, bands at 4 k-points): 10 s on 4 vCPUs (Intel Xeon).", "Our DFT code, r²SCAN DFPT Γ-point phonons, permittivity and Born charges with their ground state (20 atoms, 45 k-points, further k-points of its own for the field's response): 19 s on 16 vCPUs (AMD EPYC).", "pydefect, finite-size charge corrections, 30 runs: 2 to 4 s each on 4 vCPUs, summing to 86 s.", "Its runs, timed or not, include those on the perfect crystal, and the semilocal search for the defect's structures."]}}